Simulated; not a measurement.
{"material": "amorphous SiO₂/largely crystalline HfO₂ with an oxide layer of 50% Ge and 50% Y", "family": "dipole layers between amorphous silica and largely crystalline hafnia", "design": {"dopant": "Y", "codopant": "Ge", "share": 50}, "added_cations_1e14_per_cm2": {"Ge": 3.63, "Y": 3.63}, "method": "Learned potentials made this structure. NEP89 quenched the two films, and PET-MAD relaxed them, and then, with every mass set to 25 u, melted the middle of the stack at 5000 K, held it at 3200 K for 4.5 ps, cooled it to 1400 K in 9 ps and then to 100 K, and relaxed it. r²SCAN at 500 eV (PAW, Γ point, dipole correction) then relaxed it for up to 12 steps, towards 0.12 eV/Å. Atoms tagged 0 stayed where the potentials put them, and those tagged 2 moved as one body. The undoped stacks' and crystalline oxides' values were calculated beforehand in the DFT code, with the same PAW files. A threshold shift is the vacuum step of a blank, which is the same stack with a layer of HfO₂, less this stack's.", "check_against_measurements": "This method missed its check: for six elements, differences between mean shifts were 0.32 V off, where 0.25 was allowed and predicting no change gives 0.44. That supports a large change's direction, and not its size. The other quantities are unchecked. No measured shift was compared for Ge. Measured with Y alone, in other stacks: −0.14 V for 0.1 nm of its oxide, and −0.22 V for 0.7 nm (Zheng et al., IEEE Transactions on Electron Devices, 2022).", "limits": "There is no silicon channel, gate metal or fixed charge, and the layer was put at the interface by hand. The potentials have no explicit long-range electrostatics. PET-MAD's energies favour large dipoles more than r²SCAN's do, so it probably exaggerates differences between layers. The slab's free faces can set its gap. The melt's height is fixed by an assumed volume for each oxide, which the added thickness mostly repeats.", "note": "This is one small glass. Its step scatters from glass to glass by 0.6 to 1.2 V, depending on the layer, so only the mean of many is a prediction. A state's shares are as the DFT code divides it among the atoms, and another division would give other shares.", "zero_of_the_shifts": "The blank only adds HfO₂ to HfO₂, which should shift nothing, yet its vacuum step lies 0.26 ± 0.05 V from that of the stack with no layer, for an unknown cause. So the zero of these shifts is unsure by about that much, and those from the blank were mostly more negative than the measured ones. This layer's mean shift is negative from the blank and positive from the stack with no layer, so the calculation doesn't show which way it moves a threshold.", "threshold_shift_of_all_cells_V": {"mean": -0.162, "standard_error": 0.073, "cells": 127, "mean_from_the_stack_with_no_layer": 0.098}, "r2SCAN": {"vacuum_step_hafnia_less_silica_eV": -1.457, "slab_gap_eV": 4.325, "highest_filled_state_shares": {"O": 0.95, "Si": 0.0, "Hf": 0.04, "Y": 0.0, "Ge": 0.01}, "lowest_empty_state_shares": {"O": 0.4, "Si": 0.0, "Hf": 0.58, "Y": 0.0, "Ge": 0.01}, "threshold_shift_V": 0.709, "largest_force_left_eV_per_angstrom": 0.113, "dopants": {"Ge": {"effective_coordination_number": 4.09, "oxygen_bond_angstrom": 1.782, "share_of_its_oxygens_on_Si": 0.13, "share_of_its_oxygens_on_Hf": 0.67}, "Y": {"effective_coordination_number": 5.3, "oxygen_bond_angstrom": 2.231, "share_of_its_oxygens_on_Si": 0.19, "share_of_its_oxygens_on_Hf": 0.67}}, "Si_O_Si_bridges": 44, "oxygens_on_one_Si": 8, "O_O_bonds": 0}, "structure_from_the_learned_potentials": {"cell_angstrom": [10.5, 10.5, 29.0], "elements": "O Si Si O Si Si O O O O O O O O Si Si O Si O O Si O Si O O O O O O O O O Si Si Si Si O Si O O O O O O O O O Si Si Si O O Si O Si Si Si O O Si O Si O O O O O O O O Si O O O O Hf O Hf Hf O O Hf O O Hf O O O O O O O O O Hf O O O O Hf Hf O Hf Hf Hf O O Hf O Hf O O Hf Hf Hf O Hf O Hf Hf O Hf O O O O O O O O O O O O Hf O O Hf O O Hf Hf O O O O Y Y O O O O O Y Ge Y O O Ge Ge O O O O Ge O", "tags": "0011110101001001111010101000011110000011100111111000010001011110000010012121122121112112222211121212122112222122222112121111111221211112222112121111111111111111111111", "positions_angstrom": [[3.792, 8.636, 7.57], [7.759, 6.128, 5.838], [9.827, 1.28, 9.461], [3.451, 6.32, 11.52], [0.171, 8.713, 8.923], [2.136, 9.489, 11.07], [2.529, 9.743, 5.641], [4.264, 4.897, 9.716], [0.84, 8.974, 7.445], [9.704, 7.405, 8.855], [9.82, 1.981, 7.973], [0.315, 0.647, 5.953], [1.312, 8.494, 10.07], [5.934, 2.507, 5.547], [5.158, 8.145, 8.312], [7.402, 0.528, 11.221], [9.966, 10.442, 14.276], [3.164, 1.147, 8.982], [2.638, 4.4, 18.013], [5.305, 6.587, 7.929], [0.813, 0.423, 13.536], [7.894, 6.068, 7.448], [6.201, 3.163, 12.494], [7.062, 10.428, 5.501], [5.92, 2.777, 9.826], [6.581, 5.103, 5.389], [7.075, 1.338, 7.699], [5.059, 8.904, 5.264], [7.426, 7.683, 5.428], [4.893, 8.12, 9.896], [8.912, 6.74, 16.325], [6.317, 0.219, 10.021], [8.633, 4.936, 11.396], [0.003, 4.905, 5.976], [1.467, 10.311, 6.726], [2.9, 5.617, 5.77], [6.392, 8.9, 7.569], [5.436, 4.038, 5.855], [0.454, 1.604, 19.641], [4.614, 3.59, 11.859], [8.491, 1.45, 10.389], [0.161, 3.307, 5.823], [8.515, 2.015, 5.65], [7.214, 4.212, 11.856], [1.119, 10.089, 12.16], [0.477, 2.043, 10.343], [1.874, 3.956, 11.638], [0.583, 2.946, 11.717], [6.074, 1.388, 8.942], [7.073, 1.446, 6.081], [10.377, 5.223, 7.575], [4.625, 1.343, 8.279], [3.629, 8.592, 5.935], [8.728, 5.054, 9.75], [6.535, 8.962, 5.93], [9.963, 1.967, 6.353], [4.356, 5.309, 8.194], [3.333, 8.783, 11.88], [9.2, 5.596, 5.255], [4.472, 3.391, 10.203], [2.919, 0.07, 10.134], [4.404, 7.661, 11.407], [9.988, 10.165, 9.283], [1.372, 5.433, 5.302], [4.016, 4.548, 5.183], [2.956, 5.472, 7.396], [5.168, 4.098, 7.47], [2.117, 0.875, 7.8], [2.047, 0.291, 14.604], [3.246, 7.139, 5.363], [9.157, 5.873, 8.428], [6.608, 1.574, 12.28], [4.357, 7.524, 23.817], [4.365, 4.046, 20.127], [0.859, 10.338, 23.772], [6.143, 10.391, 19.564], [6.484, 6.774, 14.978], [0.859, 3.718, 22.282], [4.359, 8.97, 22.295], [6.522, 6.736, 17.563], [6.111, 5.133, 21.8], [2.804, 5.336, 19.763], [2.709, 1.796, 18.121], [10.162, 6.596, 18.53], [4.358, 3.717, 22.284], [7.842, 3.901, 20.206], [2.213, 7.153, 19.026], [6.11, 10.383, 21.81], [0.858, 5.084, 23.757], [7.856, 10.337, 23.771], [7.861, 5.084, 23.757], [2.609, 5.132, 21.801], [7.667, 4.206, 16.206], [4.302, 1.444, 16.08], [0.973, 2.863, 18.216], [7.856, 2.28, 23.813], [6.047, 1.677, 18.771], [7.856, 7.524, 23.815], [2.315, 9.451, 17.811], [6.107, 6.38, 23.387], [5.876, 8.424, 16.025], [4.356, 2.278, 23.815], [0.859, 8.971, 22.297], [8.312, 7.719, 18.039], [7.714, 2.802, 17.795], [2.609, 2.603, 22.0], [9.609, 7.857, 22.005], [7.858, 8.971, 22.296], [9.607, 10.384, 21.815], [6.191, 5.416, 19.733], [6.107, 7.857, 22.004], [2.608, 10.384, 21.812], [9.608, 6.378, 23.387], [9.607, 1.136, 23.396], [2.608, 6.379, 23.387], [4.069, 7.638, 16.581], [9.803, 0.051, 19.691], [0.858, 2.28, 23.811], [9.458, 5.036, 19.757], [6.108, 1.132, 23.394], [0.919, 4.312, 20.037], [5.869, 1.297, 14.912], [8.627, 1.032, 18.363], [0.637, 9.006, 20.043], [6.287, 4.176, 18.266], [0.599, 1.43, 16.749], [9.52, 3.731, 18.203], [9.607, 2.605, 22.001], [4.362, 10.336, 23.769], [2.97, 5.121, 14.051], [4.359, 5.083, 23.757], [4.503, 9.335, 20.171], [7.71, 9.041, 16.634], [7.934, 6.48, 19.719], [3.935, 8.27, 18.545], [9.609, 5.132, 21.799], [6.106, 2.604, 22.0], [7.857, 3.719, 22.282], [2.609, 7.858, 22.005], [4.821, 4.763, 16.296], [2.42, 0.565, 16.541], [2.608, 1.134, 23.394], [7.873, 9.343, 19.91], [0.858, 7.524, 23.816], [0.706, 1.982, 13.007], [7.876, 9.745, 11.985], [2.89, 5.751, 16.048], [9.192, 0.168, 16.25], [4.538, 6.57, 19.539], [8.688, 6.363, 12.086], [9.793, 3.901, 11.856], [9.961, 9.204, 17.901], [5.681, 7.502, 12.306], [7.558, 7.885, 13.022], [6.457, 5.433, 16.212], [4.45, 3.03, 17.862], [1.165, 7.361, 16.631], [3.162, 2.576, 9.773], [3.102, 4.895, 12.403], [0.968, 8.267, 18.348], [7.39, 1.553, 16.102], [5.916, 9.814, 14.607], [5.863, 3.12, 14.045], [0.779, 4.658, 16.297], [10.433, 6.071, 16.707], [5.479, 9.46, 17.863]]}, "structure_after_r2SCAN": {"cell_angstrom": [10.5, 10.5, 29.0], "elements": "O Si Si O Si Si O O O O O O O O Si Si O Si O O Si O Si O O O O O O O O O Si Si Si Si O Si O O O O O O O O O Si Si Si O O Si O Si Si Si O O Si O Si O O O O O O O O Si O O O O Hf O Hf Hf O O Hf O O Hf O O O O O O O O O Hf O O O O Hf Hf O Hf Hf Hf O O Hf O Hf O O Hf Hf Hf O Hf O Hf Hf O Hf O O O O O O O O O O O O Hf O O Hf O O Hf Hf O O O O Y Y O O O O O Y Ge Y O O Ge Ge O O O O Ge O", "tags": "0011110101001001111010101000011110000011100111111000010001011110000010012121122121112112222211121212122112222122222112121111111221211112222112121111111111111111111111", "positions_angstrom": [[3.792, 8.636, 7.57], [7.759, 6.128, 5.838], [9.872, 1.319, 9.465], [3.589, 6.367, 11.504], [0.184, 8.727, 8.937], [2.2, 9.504, 11.059], [2.529, 9.743, 5.641], [4.241, 4.89, 9.709], [0.84, 8.974, 7.445], [9.709, 7.42, 8.855], [9.82, 1.981, 7.973], [0.315, 0.647, 5.953], [1.32, 8.513, 10.1], [5.934, 2.507, 5.547], [5.158, 8.145, 8.312], [7.461, 0.638, 11.218], [10.236, 10.682, 14.252], [3.173, 1.148, 8.976], [3.213, 4.842, 17.94], [5.305, 6.587, 7.929], [1.083, 0.607, 13.502], [7.894, 6.068, 7.448], [6.269, 3.3, 12.454], [7.062, 10.428, 5.501], [5.927, 2.812, 9.806], [6.581, 5.103, 5.389], [7.075, 1.338, 7.699], [5.059, 8.904, 5.264], [7.426, 7.683, 5.428], [4.958, 8.165, 9.9], [9.425, 7.084, 16.326], [6.341, 0.293, 10.065], [8.708, 4.989, 11.382], [0.003, 4.905, 5.976], [1.467, 10.311, 6.726], [2.9, 5.617, 5.77], [6.392, 8.9, 7.569], [5.436, 4.038, 5.855], [0.945, 2.072, 19.518], [4.66, 3.616, 11.861], [8.527, 1.542, 10.359], [0.161, 3.307, 5.823], [8.515, 2.015, 5.65], [7.242, 4.337, 11.758], [1.268, 10.209, 12.152], [0.525, 2.116, 10.32], [1.912, 4.157, 11.555], [0.682, 3.062, 11.661], [6.075, 1.417, 8.94], [7.073, 1.446, 6.081], [10.377, 5.223, 7.575], [4.625, 1.343, 8.279], [3.629, 8.592, 5.935], [8.773, 5.056, 9.744], [6.535, 8.962, 5.93], [9.963, 1.967, 6.353], [4.356, 5.309, 8.194], [3.384, 8.8, 11.89], [9.2, 5.596, 5.255], [4.476, 3.396, 10.21], [2.996, 0.026, 10.086], [4.5, 7.726, 11.419], [10.035, 10.199, 9.311], [1.372, 5.433, 5.302], [4.016, 4.548, 5.183], [2.956, 5.472, 7.396], [5.168, 4.098, 7.47], [2.117, 0.875, 7.8], [2.34, 0.508, 14.548], [3.246, 7.139, 5.363], [9.157, 5.873, 8.428], [6.71, 1.7, 12.31], [4.937, 8.018, 23.752], [4.943, 4.495, 20.058], [1.44, 10.832, 23.707], [6.728, 10.823, 19.492], [6.977, 7.104, 14.963], [1.439, 4.212, 22.217], [4.94, 9.464, 22.23], [7.073, 7.08, 17.546], [6.691, 5.627, 21.735], [3.367, 5.764, 19.692], [3.172, 2.234, 17.965], [10.724, 7.028, 18.505], [4.938, 4.211, 22.219], [8.375, 4.35, 20.151], [2.746, 7.587, 19.02], [6.691, 10.877, 21.745], [1.438, 5.578, 23.692], [8.437, 10.831, 23.706], [8.441, 5.578, 23.692], [3.189, 5.626, 21.736], [8.165, 4.521, 16.085], [4.755, 1.685, 16.002], [1.479, 3.324, 18.07], [8.436, 2.774, 23.748], [6.532, 2.099, 18.698], [8.436, 8.018, 23.75], [2.832, 9.868, 17.739], [6.688, 6.874, 23.322], [6.393, 8.752, 16.035], [4.937, 2.772, 23.75], [1.439, 9.465, 22.232], [8.861, 8.12, 18.027], [8.216, 3.192, 17.718], [3.19, 3.097, 21.934], [10.189, 8.351, 21.94], [8.439, 9.465, 22.231], [10.188, 10.878, 21.75], [6.734, 5.837, 19.644], [6.688, 8.351, 21.939], [3.188, 10.878, 21.747], [10.188, 6.872, 23.322], [10.187, 1.63, 23.331], [3.188, 6.873, 23.322], [4.594, 7.99, 16.601], [10.357, 0.491, 19.635], [1.439, 2.774, 23.746], [10.008, 5.453, 19.7], [6.688, 1.626, 23.329], [1.478, 4.754, 19.961], [6.322, 1.535, 14.841], [9.056, 1.404, 18.355], [1.214, 9.478, 19.984], [6.816, 4.585, 18.162], [1.036, 1.852, 16.657], [10.002, 4.149, 18.146], [10.188, 3.099, 21.936], [4.943, 10.83, 23.704], [3.191, 5.183, 14.062], [4.94, 5.577, 23.692], [5.07, 9.812, 20.119], [8.221, 9.394, 16.624], [8.488, 6.895, 19.682], [4.458, 8.714, 18.539], [10.19, 5.626, 21.734], [6.687, 3.098, 21.936], [8.437, 4.213, 22.217], [3.189, 8.352, 21.94], [5.327, 5.129, 16.207], [2.851, 0.943, 16.435], [3.189, 1.628, 23.33], [8.442, 9.753, 19.893], [1.439, 8.018, 23.751], [0.987, 2.15, 12.949], [8.009, 9.88, 11.967], [3.417, 6.126, 15.978], [9.625, 0.543, 16.226], [5.089, 7.015, 19.494], [8.817, 6.417, 12.06], [9.83, 3.92, 11.864], [10.497, 9.614, 17.854], [5.775, 7.612, 12.331], [7.713, 7.993, 12.94], [6.978, 5.768, 16.2], [4.955, 3.405, 17.77], [1.708, 7.744, 16.593], [3.176, 2.548, 9.82], [3.175, 4.976, 12.407], [1.506, 8.68, 18.306], [7.814, 1.894, 16.047], [6.36, 10.053, 14.563], [6.078, 3.357, 14.023], [1.298, 5.023, 16.342], [10.97, 6.47, 16.683], [6.047, 9.826, 17.842]]}, "run_times": ["melt and quench of 2 cells with the learned potential PET-MAD, 64 runs (166 atoms): 2,985 to 5,822 s each on 4 vCPUs (AMD EPYC, Intel Xeon).", "r²SCAN relaxation, 128 runs (166 atoms): 103 to 894 s each on 16 vCPUs (AMD EPYC, Intel Xeon).", "HSE06 single point, 4 runs (166 atoms): 470 to 863 s each on 16 vCPUs (AMD EPYC, Intel Xeon)."]}